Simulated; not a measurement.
{"formula": "NH4VBP2O8(OH)", "space_group": "P2_1/c", "property": "Bader charges", "method": {"name": "r²SCAN+U (U = 1 eV on V), with Bader's analysis of the density", "program": "our DFT code", "known_error": "In our tests on over 100 crystals, our DFT code's and VASP's mean charges of an element differed by 0.01 e in the median, and by about 0.3 e at most, in perchlorates, where our DFT code's match a calculation with all the electrons."}, "notes": ["Sites are numbered by element in the order of the structure's list, and are given only where an element's atoms differ by 0.05 e or more.", "A Bader charge is not an oxidation state: in a salt it's usually smaller, and in an alloy it also counts how the atoms share the space.", "Our own script averages the atoms' charges, and gives any maximum of the density on a bond between two like atoms of a non-metal or metalloid to those atoms.", "The remaining notes are on the crystal's structure and ground state.", "In our tests on oxides, the gap in r²SCAN with a U missed measured ones by 0.5 eV on average, and was about as often too wide as too narrow.", "r²SCAN+U can choose the wrong magnetic order, or give one to a crystal that really has none."], "caution": "The crystal's structure or ground state is in some doubt; see the notes after the results.", "values": {"mean_charges_e": {"N": -1.17, "H": 0.53, "V": 2.06, "B": 2.45, "P": 3.89, "O": -1.53}, "charges_of_unlike_sites_e": {"H1": 0.5, "H2": 0.53, "H3": 0.51, "H4": 0.5, "H5": 0.61, "O1": -1.5, "O2": -1.54, "O3": -1.5, "O4": -1.61, "O5": -1.37, "O6": -1.53, "O7": -1.5, "O8": -1.62, "O9": -1.61}, "mean_basin_volumes_Å3": {"N": 15.4, "H": 2.7, "V": 7.9, "B": 1.1, "P": 2.7, "O": 15.2}}, "structure": {"cell": {"a": 9.457, "b": 8.256, "c": 9.772, "beta": 103.71}, "sites": [["N", "4e", 0.1704, 0.0929, 0.0665], ["H", "4e", 0.1024, 0.1858, 0.0232], ["H", "4e", 0.1361, 0.0459, 0.1516], ["H", "4e", 0.1699, 0.0038, -0.0073], ["H", "4e", 0.2733, 0.1363, 0.1049], ["H", "4e", 0.3922, 0.09, 0.4999], ["V", "4e", 0.2126, 0.6527, 0.9333], ["B", "4e", 0.3317, 0.065, 0.6902], ["P", "4e", 0.0768, 0.5614, 0.2043], ["P", "4e", 0.4219, 0.7446, 0.7204], ["O", "4e", 0.0735, 0.5114, 0.8039], ["O", "4e", 0.084, 0.6672, 0.0786], ["O", "4e", 0.1164, 0.6515, 0.3462], ["O", "4e", 0.1865, 0.0833, 0.7155], ["O", "4e", 0.3113, 0.05, 0.5345], ["O", "4e", 0.3475, 0.6297, 0.801], ["O", "4e", 0.3706, 0.7263, 0.5614], ["O", "4e", 0.4081, 0.5758, 0.2639], ["O", "4e", 0.4098, 0.2146, 0.7369]], "relaxed_in": "r²SCAN+U (U = 1 eV on V)", "starting_structure": "a measured one from the Crystallography Open Database"}, "ground_state": {"method": "r²SCAN+U", "program": "our DFT code", "energy_above_hull_meV_per_atom": 0, "magnetic_order": "antiferromagnetic", "kind_of_order_is_decided_in_this_method": false}, "notes_on_the_results": {"notes": ["The basins leave out 3% of the cell, where the density is under 0.001 electrons per bohr³.", "The remaining notes are on the crystal's structure and ground state.", "The magnetic order is undecided, since the lowest states are too close to rank with confidence.", "The gap depends on the order: in r²SCAN+U and on the same k-points, another state, with a net moment of 1.0 μB per formula unit, has a gap that is 0.10 eV narrower."]}, "run_times": {"this_property": ["Our DFT code, r²SCAN+U single point with Bader charges (76 atoms, 60 k-points, spin-polarised): 3.6 min on 16 vCPUs (AMD EPYC)."]}}